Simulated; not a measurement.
{"formula": "AgCoO2", "space_group": "P6_3/mmc", "property": "barrier to an ion's migration", "of": {"ion": "Ag", "charge": 1, "mechanism": "vacancy", "path": "the easiest"}, "method": {"name": "HSE06 in a supercell, on paths from nudged elastic bands in the learned potential PET-MAD", "program": "The DFT code, with UPET 0.3.1 and ASE 3.30 for the paths", "known_error": "In our tests on 21 barriers of charged defects in insulators, nearly all of them vacancies, HSE06 missed the measured one by 0.16 eV on average and was too low in 17, where r²SCAN missed by 0.13 eV."}, "notes": ["The barrier is the least energy, above the lowest form of one isolated vacancy, at which the hops that were found join into an endless path. The energy to make the vacancy, its binding to other defects, and zero-point motion are left out.", "The potential's own figures and the size corrections come from structures that the learned potential PET-MAD relaxed and DFT didn't. The potential was trained on r²SCAN, and has no notion of charge.", "Each energy has its own size correction, for the strain between the defect and its periodic copies, which the potential finds in a cell of 288 atoms.", "HSE06 samples the supercell's whole zone with one special k-point.", "The search follows a limited number of forms and hops, and can miss a lower path.", "Fixed settings of the search for hops, unless a run says otherwise: BFGS relaxes the defect's forms to 0.015 eV/Å or for 150 steps, whichever comes first. Each hop is first relaxed halfway along, in up to 5 of the roomiest ways past the atoms in between. Only hops that may bear on a barrier, and a few more, get a band, by one of those ways. Another way gets one only if its middle lies below that band's top, so a lower way can be missed. A band starts with 5 to 9 images between its ends, and has springs of 1 eV/Å² and the improved tangent. FIRE moves it to 0.3 eV/Å or for 25 steps, and then, with its top image climbing and looser limits for the others, to 0.04 eV/Å or for 80 steps. A band that passes a resting place is split there. A top image that hasn't settled is then moved on its own, by BFGS. A hop is given up if its ends relax to other places, if over 0.12 eV/Å is left on its top image, or if an atom jumps over 2.2 Å between images. In a larger cell BFGS relaxes each form and saddle to 0.01 eV/Å or for 110 steps, with a saddle kept from moving along its unstable mode, or along its band if none is found. It counts as lost there if its fastest atom's distance to one of its 4 nearest neighbours changes by over 0.3 Å. Any band still running 120 minutes into the search is stopped, and so is any relaxation at 180 minutes.", "Fixed settings of the denser bands in PET-MAD: up to 12 hops that still have no saddle, and may decide the easiest path or the barrier that was asked for, get such bands from two starts, and keep the lower. Those have 7 to 35 images between their ends, whatever number the run has set, and springs of 5 eV/Å². FIRE moves them whole for up to 250 steps, and only then do their top images climb, by BFGS. They are given up 220 minutes into the search, and in this potential the search's other two limits on time are 180 minutes longer than usual.", "Fixed settings of DFT's correction of a hop: it takes up to 10 quasi-Newton steps, which start from the potential's force constants and move no atom over 0.2 Å. They end once the next is predicted to change the energy by under 0.02 eV, or 0.06 after the last that is allowed, and that change is added. A saddle whose first forces reach 0.15 eV/Å (rms) is also tested by a step off it, if any step is left. HSE06 takes its own such steps after the semilocal functional's, from that one's geometry and force constants wherever it has settled the cell.", "The remaining notes are on the crystal's structure and ground state.", "r²SCAN+U puts Cu's and Ag's filled d levels too high, so such a compound's gap is typically 0.8 to 1.5 eV too narrow, and can close."], "values": {"barrier_eV": 0.64, "path_crosses_the_crystal": "in the ab plane", "hops_calculated_in_DFT": [{"between": "two Ag sites", "length_Å": 2.87, "direction": "along a", "saddle_above_the_lowest_form_eV": 0.64}], "neighbours_of_the_moving_ion": {"at_the_limiting_saddle": "4 O at 2.51 to 2.55 Å and 2 Co at 3.17 Å", "nearest_other_atom_there": "Ag at 2.66 Å", "nearest_O_there_had_they_not_moved": "2.53 to 2.57 Å", "nearest_O_when_it_is_on_its_lattice_site": "2 at 2.10 Å"}, "size_correction_in_the_barrier_eV": 0.05, "by_the_learned_potential_alone": {"barrier_eV": 0.71, "energies_along_the_limiting_hop_without_size_correction_eV": [0.0, 0.23, 0.56, 0.66, 0.57, 0.24, 0.0], "limiting_hop_bows_by_Å": 0.0}}, "structure": {"cell": {"a": 2.867, "c": 12.254}, "sites": [["Ag", "2c", "1/3", "2/3", 0.25], ["Co", "2a", 0, 0, 0], ["O", "4f", "1/3", "2/3", 0.0784]], "relaxed_in": "r²SCAN+U (U = 2.3 eV on Co)", "starting_structure": "a calculated one from the Materials Project"}, "ground_state": {"method": "r²SCAN+U", "program": "dft", "energy_above_hull_meV_per_atom": 0, "magnetic_order": "none"}, "notes_on_the_results": {"notes": ["The supercell has 72 atoms and repeats every 8.6 Å, with the crystal's lattice held. The vacancy is made by removing Ag⁺, against a uniform background charge, so no polaron goes with it. The lattice is r²SCAN+U's, and HSE06's own could give another barrier. The potential has no notion of charge, so its own energies may be those of another charge.", "For comparison, r²SCAN+U by the DFT code puts the limiting saddle 0.62 eV above the same form of the vacancy, with the same correction for the cell's size, where HSE06 has 0.64.", "The cells have no spin, as the ground state has none, though HSE06 might favour one on Co, above all beside the vacancy.", "On the vacancy as r²SCAN+U had relaxed it, HSE06 found forces of 0.16 eV/Å (rms), and took 1 step, which moved atoms by up to 0.03 Å. On the saddle as r²SCAN+U had relaxed it, HSE06 found forces of 0.16 eV/Å (rms), and took 1 step, which moved atoms by up to 0.03 Å.", "In the supercell the potential has 0.66 eV for the saddle that limits its own easiest path, and on the same structures, with no atom moved, a second potential, PET-OMat, has 0.70 eV."]}, "run_times": {"this_property": ["HSE06 single point, 6 runs: from 7 s (8 atoms, 98 k-points) to 1.8 min (71 atoms, 1 k-point, charged cell) on 16 vCPUs, summing to 5.4 min.", "r²SCAN+U single point, 5 runs: from 7 s (8 atoms, 98 k-points) to 46 s (71 atoms, 1 k-point, charged cell) on 4 vCPUs (Intel Xeon), summing to 2.5 min.", "The learned potential PET-MAD, relaxations and nudged elastic bands for a vacancy's hops, then single points of the smaller cell in PET-OMat (71 atoms, at least 1 path, minima and saddles relaxed again with 287 atoms): 94 s on 16 vCPUs (Intel Xeon).", "The learned potential PET-MAD, finite-difference Hessian to precondition DFT's steps, 2 runs (71 atoms): 55 to 72 s each on 4 vCPUs (AMD EPYC).", "Together these used 2.2 vCPU-hours."]}}